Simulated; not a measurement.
{"formula": "CaBr4", "space_group": "P-1", "property": "electric field gradients and quadrupole couplings", "method": {"name": "r²SCAN+rVV10", "program": "dft", "known_error": "In our tests on 74 crystals, 83 quadrupole couplings of various elements lay typically 10% from the measured ones, and within 25% four times in five, though small ones can be far off."}, "notes": ["The gradients are for atoms at rest. Vzz is the tensor's principal value of largest size. A coupling is the size of eQVzz/h, for the isotope's tabulated quadrupole moment Q (Stone, IAEA, INDC(NDS)-0833, 2021). A site's number counts its element's sites in the structure's order.", "The remaining notes are on the crystal's structure and ground state.", "The gap of a halide in r²SCAN+rVV10 is typically 25 to 35% too narrow, by our tests."], "structure": {"cell": {"a": 5.564, "b": 7.809, "c": 7.986, "alpha": 69.92, "beta": 86.03, "gamma": 69.92}, "sites": [["Ca", "2i", 0.1508, 0.1742, 0.1101], ["Br", "2i", 0.0973, 0.658, 0.6086], ["Br", "2i", 0.2194, 0.5088, 0.1624], ["Br", "2i", 0.2805, 0.9713, 0.854], ["Br", "2i", 0.3837, 0.8122, 0.4222]], "relaxed_in": "r²SCAN+rVV10", "starting_structure": "a calculated one from the Alexandria database"}, "values": {"sites": {"Ca": {"Vzz_1e21_V_per_m2": 1.29, "asymmetry": 0.3, "isotope": "43Ca", "quadrupole_coupling_size_MHz": 1.27, "highest_NQR_line_MHz": 0.269}, "Br1": {"Vzz_1e21_V_per_m2": 100, "asymmetry": 0.11, "Vzz_axis": "towards a neighbouring Br", "isotope": "79Br", "quadrupole_coupling_size_MHz": 750, "highest_NQR_line_MHz": 376}, "Br2": {"Vzz_1e21_V_per_m2": 26.5, "asymmetry": 0.13, "Vzz_axis": "towards a neighbouring Br", "isotope": "79Br", "quadrupole_coupling_size_MHz": 198, "highest_NQR_line_MHz": 99.3}, "Br3": {"Vzz_1e21_V_per_m2": 9.07, "asymmetry": 0.65, "Vzz_axis": "at 82° to its shortest bond (to Ca)", "isotope": "79Br", "quadrupole_coupling_size_MHz": 67.7, "highest_NQR_line_MHz": 36.2}, "Br4": {"Vzz_1e21_V_per_m2": 75.2, "asymmetry": 0.14, "Vzz_axis": "towards a neighbouring Br", "isotope": "79Br", "quadrupole_coupling_size_MHz": 562, "highest_NQR_line_MHz": 282}}}, "ground_state": {"method": "r²SCAN+rVV10", "program": "dft", "energy_above_hull_meV_per_atom": 16, "magnetic_order": "none"}, "notes_on_the_results": {"notes": ["By Löwdin's projections, Br1's p orbital along the axis of Vzz holds 1.11 electrons, and the two across it 1.94 each on average; Br2's p orbital along the axis of Vzz holds 1.62 electrons, and the two across it 1.87 each on average; Br4's p orbital along the axis of Vzz holds 1.27 electrons, and the two across it 1.94 each on average. These counts move charge from anions to cations, so they compare only between sites with like neighbours, and to about 0.03 electron. In our tests such counts followed large changes of a gradient, but not always those of about 10%."]}, "run_times": {"this_property": ["r²SCAN+rVV10 single point with electric field gradients (10 atoms, 140 k-points): 11 s on 16 vCPUs (Intel Xeon).", "r²SCAN+rVV10 single point (10 atoms, 140 k-points): 7 s on 16 vCPUs (AMD EPYC).", "Together these used 4.8 vCPU-minutes."]}}